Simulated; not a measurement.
{"formula": "Zr2S", "space_group": "Pnnm", "property": "surface energy and work function", "of": {"face": "(1 0 0)", "termination": "half a plane of S, with Zr at 0.63 Å, S at 0.89 Å, Zr at 1.20 Å, Zr at 1.58 Å, Zr at 2.06 Å, ZrS at 2.19 Å, Zr at 2.72 Å, Zr at 3.54 Å, ZrS at 4.07 Å, Zr at 4.20 Å, Zr at 4.68 Å, Zr at 5.06 Å, S at 5.37 Å, Zr at 5.63 Å and 2 S at 6.22 Å beneath it as cut"}, "method": {"name": "r²SCAN on a slab", "program": "dft", "known_error": "In our r²SCAN tests, work functions were 0.2 eV too low on average and up to 0.7 (37 faces of 16 crystals), and five elements' mean surface energies within 21% of measurement; compounds' are untested."}, "notes": ["The surface stress is rough: in our test on one face of a metal, it went from 0.8 to 1.9 N/m with the mesh and the thickness.", "The cut leaves half of one plane on each side, and a face that ends in a whole plane can have very different values.", "The slab is bare and stoichiometric. A learned potential (PET-OMat) chose its cut and starting positions, from which r²SCAN relaxed it. A reconstruction may have been missed, and no other thickness was tried."], "values": {"surface_energy_J_per_m2": 1.28, "work_function_eV": 3.97, "tensile_surface_stress_averaged_over_directions_N_per_m": 1.5, "outer_atoms_move_out_from_slab_middle_A": {"S": -0.17}}, "structure": {"cell": {"a": 12.366, "b": 15.341, "c": 3.542}, "sites": [["Zr", "4g", 0.0335, 0.1095, 0], ["Zr", "4g", 0.0863, 0.5817, 0], ["Zr", "4g", 0.2981, 0.7043, 0], ["Zr", "4g", 0.3438, 0.475, 0], ["Zr", "4g", 0.3745, 0.9191, 0], ["Zr", "4g", 0.4247, 0.2511, 0], ["S", "4g", 0.0772, 0.2907, 0], ["S", "4g", 0.1808, 0.8483, 0], ["S", "4g", 0.2531, 0.0792, 0]], "relaxed_in": "r²SCAN", "starting_structure": "a calculated one from the Materials Project", "slab": {"atoms": 36, "thickness_A": 12.4, "surface_cell": {"a": 3.54, "b": 15.34, "gamma": 90.0}}}, "ground_state": {"method": "r²SCAN", "program": "dft", "energy_above_hull_meV_per_atom": 0, "magnetic_order": "none"}, "notes_on_the_results": {"notes": ["The cut breaks 22.1 Zr–Zr (3.23 to 3.58 Å) and 18.4 Zr–S (2.63 to 2.88 Å) bonds per nm², besides 3.7 Zr–S (3.38 Å) contacts, for the two new faces together."]}, "run_times": {"this_property": ["The learned potential PET-OMat, first guess at the structure, which DFT may not use (36 atoms): 10 s on 4 vCPUs (Intel Xeon).", "The learned potential PET-OMat, screening and relaxations of candidate slabs, 4 runs: from 45 s (at most 112 atoms, 1 face) to 6.1 min (at most 112 atoms, 11 faces) on 16 vCPUs, summing to 10 min.", "r²SCAN relaxation in a fixed cell, 4 runs (cell with vacuum): from 49 s (36 atoms, 33 k-points, 6 steps) to 4.1 min (72 atoms, 22 k-points, 7 steps) on 16 vCPUs (AMD EPYC), summing to 9.4 min.", "r²SCAN single point, 7 runs: from 56 s (36 atoms, 400 k-points) to 3.9 min (72 atoms, 48 k-points, cell with vacuum) on 16 vCPUs (AMD EPYC), summing to 13 min.", "Together these used 8.6 vCPU-hours.", "These runs were for 4 cuts of its faces together."]}}